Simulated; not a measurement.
{"material": "amorphous Ge₄₀Si₂₇Se₃₃", "nominal_atomic_percent": {"Ge": 40.0, "Se": 33.0, "Si": 27.0}, "how_its_cells_were_made": "A learned potential (a NEP) cooled 6 melts of about 100 atoms (starting temperature 1200 K) at 0.7 K/ps, under 0.3 GPa, and another, PET-MAD, annealed them. VASP, in r²SCAN+rVV10 without spin, then relaxed each glass's atoms and volume at 0 K. The melts were cooled under a load, which was chosen to bring six trial glasses near their measured densities. So fast a quench leaves more disorder than a real glass has, and the composition may really crystallise or unmix.", "cell": "Number 5 of 6. One cell's values scatter about the glass's.", "atoms_in_the_cell": {"Ge": 40, "Se": 33, "Si": 27}, "structure": {"method": "A learned potential's quench, last relaxed in r²SCAN+rVV10 by our DFT code.", "cubic_cell_side_angstrom": 13.615, "positions_angstrom": {"Ge": [[6.67, 12.34, 13.44], [1.86, 11.35, 7.65], [5.85, 2.46, 8.99], [8.83, 1.83, 12.77], [8.26, 4.19, 12.01], [6.09, 1.07, 4.36], [13.32, 7.36, 8.83], [7.74, 3.82, 9.65], [5.03, 12.31, 1.64], [13.57, 11.4, 9.32], [12.71, 2.33, 12.96], [5.07, 2.28, 12.97], [9.91, 12.52, 7.78], [13.31, 8.14, 11.22], [7.84, 1.65, 2.77], [10.19, 5.46, 12.87], [1.22, 4.93, 12.25], [0.21, 10.45, 11.71], [3.6, 4.16, 11.38], [6.85, 1.58, 6.79], [8.97, 13.56, 11.25], [6.43, 4.26, 0.07], [10.88, 7.51, 11.38], [1.59, 12.98, 5.72], [11.56, 4.2, 9.48], [9.86, 11.47, 12.1], [2.47, 10.99, 12.66], [12.15, 11.83, 12.89], [10.75, 1.9, 0.66], [6.69, 12.8, 11.02], [2.82, 1.47, 0.16], [13.32, 0.2, 12.04], [12.71, 0.13, 9.71], [10.32, 0.6, 9.41], [10.0, 4.11, 1.39], [6.98, 1.03, 0.53], [3.85, 11.79, 9.05], [2.76, 7.77, 10.15], [9.67, 0.43, 4.0], [12.35, 4.46, 11.82]], "Se": [[4.91, 6.02, 0.52], [13.51, 10.44, 4.42], [8.38, 11.85, 3.79], [4.69, 10.85, 4.89], [13.12, 7.08, 5.31], [2.07, 9.07, 7.01], [6.99, 5.38, 3.75], [9.05, 7.34, 0.59], [7.55, 8.66, 10.75], [6.48, 8.85, 2.31], [13.54, 3.99, 8.14], [5.19, 8.37, 7.68], [3.68, 7.29, 3.75], [3.92, 10.06, 10.87], [1.26, 11.52, 1.83], [7.5, 5.65, 8.11], [10.15, 8.79, 3.82], [8.42, 10.81, 0.26], [1.14, 4.82, 1.09], [3.63, 5.21, 7.42], [10.88, 6.51, 9.04], [12.71, 8.04, 1.52], [11.01, 5.24, 3.2], [11.62, 11.7, 1.6], [8.6, 9.09, 7.05], [7.38, 12.71, 7.13], [4.32, 2.36, 3.36], [1.67, 7.36, 12.47], [11.52, 12.66, 5.99], [4.88, 6.32, 10.78], [9.08, 2.55, 6.47], [13.14, 2.46, 4.7], [3.37, 0.82, 6.49]], "Si": [[3.35, 10.66, 1.37], [11.44, 0.25, 2.25], [13.54, 9.1, 6.27], [4.4, 9.36, 3.09], [1.73, 13.27, 3.25], [5.36, 6.25, 8.5], [10.15, 10.16, 8.38], [9.68, 9.57, 10.63], [2.44, 1.55, 8.46], [0.81, 2.57, 0.96], [3.66, 3.5, 8.97], [13.2, 0.7, 6.17], [3.24, 0.18, 10.24], [3.61, 0.54, 2.18], [6.29, 11.64, 8.95], [7.01, 9.38, 8.65], [5.31, 1.08, 10.84], [12.42, 8.6, 3.71], [10.6, 7.26, 2.19], [5.6, 6.75, 2.57], [13.58, 1.2, 2.79], [0.13, 1.69, 8.22], [6.15, 12.31, 3.78], [12.4, 9.59, 8.22], [7.7, 3.94, 2.1], [9.7, 2.8, 8.69], [2.1, 13.39, 12.24]]}}, "density": {"method": "The volume that VASP's r²SCAN+rVV10 gave after the learned potential's quench.", "known_error": "It was about 4% under the measured density in 32 chalcogenide glasses and films.", "g_per_cm3": 4.12}, "thermal_conductivity": {"method": "Calculated by the harmonic theory of Allen and Feldman, in r²SCAN+rVV10 without spin, by our plane-wave PAW DFT code. That relaxed the cell's atoms again at its volume, to 0.003 eV/Å, and found its force constants by perturbation theory, at 300 eV and Γ. They were interpolated to 4×4×4 wavevectors. The long-ranged forces of the Born charges are left out in this cell, where the filled and empty levels at that k-point, which may be a defect's, lie within 0.5 eV, and the levels there are smeared by 0.05 eV. A mode's diffusivity sums its couplings to the others by the heat flux, and we gave that sum's delta function a Gaussian's standard deviation of 0.58 meV, which is four spacings of the lower half of the modes. The modes have Bose–Einstein statistics, and the structure is frozen at every temperature. Anharmonicity, the long free paths of sound waves, any electrons' heat and a film's interfaces are left out.", "known_error": "It usually reads low, and it failed its check on changes. For about 35 chalcogenide glasses and films at room temperature, it gave a median of about 0.75 of the measured value, and 0.6 to 1.15 for eight in ten. Most bulk selenides read about 0.7, as did Ge₂Sb₂Te₅, the best-measured film, while one laboratory's films and two Te-rich glasses mostly read high. It followed the changes among bulk Ge–Ga–Se glasses, but among like tellurides it did worse than assuming none. Other temperatures are unchecked, and many such glasses soften or crystallise below 600 K.", "at_300_k_w_per_m_k": 0.235, "along_x_y_and_z_at_300_k_w_per_m_k": [0.256, 0.236, 0.214], "by_temperature_w_per_m_k": {"100 K": 0.196, "150 K": 0.217, "200 K": 0.227, "250 K": 0.232, "300 K": 0.235, "400 K": 0.239, "500 K": 0.24, "600 K": 0.241}}, "run_times": ["r²SCAN+rVV10 relaxation, perturbation theory and Allen–Feldman sums in our DFT code (100 atoms): 675 s on 16 vCPUs (AMD EPYC)."]}